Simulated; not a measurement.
{"material": "BaGe₆ on diamond(110)", "family": "contacts to diamond", "design": {"semiconductor": "diamond", "face": "(110)", "contact": "BaGe6", "termination": null}, "name": "BaGe₆ on diamond(110)", "semiconductor": "diamond", "semiconductor_face": "(110)", "contact": "BaGe6", "contact_structure": "relaxed from COD 4341768", "contact_space_group": "Cmcm", "spin": "none, so any magnetic order is left out", "terminating_element": null, "segregated_element": null, "method": "Periodic cells of alternating semiconductor and contact, each with two interfaces and its own orientation of the contact, which takes the strain. The learned potential PET-MAD chose each cell's endings and arrangement. Our DFT code then relaxed all but the semiconductor's middle in r²SCAN (PAW, 480 eV). A barrier joins r²SCAN's Fermi level to the bulk's HSE06 band edges through the electrostatic potential in that middle, with spin–orbit coupling in the valence edge. It and the interface energy are means of the cell's two interfaces. The interface energy is against the bulk semiconductor and the strained contact, whose strain energy is the learned potential's, at the chemical potentials given, which are in the middle of any range that is left free, and against the pure element for any added atoms. That with no reservoir has each cell at the potentials that favour it least, of those that the two crystals allow. A relaxation has settled once its forces are under 0.12 eV/Å and the next step promises under 0.03 eV, or once they are under 0.35 eV/Å and two steps have gained under 0.03 eV.", "check_against_measurements": {"summary": "This method failed its comparison with measurements on such contacts. Against published hole barriers of 38 contacts on bare or terminated diamond, it was 0.62 eV off (root mean square), and 0.31 eV too high on average. The difference between two contacts or terminations was 0.66 eV off, which ties with the 0.67 eV of predicting none. Compounds and interface energies are unchecked. That comparison came before terminated faces were made to keep their order, and a rerun of most of those cases was no better. The calculated gap is 5.30 eV, against a measured 5.47 (as quoted by Baumann and Nemanich, Journal of Applied Physics 83, 2072, 1998). So these values are this method's, and aren't known to be a real contact's.", "properties": {}}, "notes": ["with one cell, the barrier is that of the arrangement found, and another search could give a different one", "every interface is clean and at 0 K; the search lets the outer 3 to 4 Å of each crystal mix, which for a reactive metal can take up most or all of the contact, as that may be only 11 Å thick", "the search is short and can miss the lowest arrangement, and the barriers have no image lowering or band bending", "the k-mesh is shifted to leave out the zone's centre, so states at a band's very edge aren't sampled; a negative barrier means that the Fermi level lies in the band, and its size is rough", "VASP supplied the band edges' small steps from the k-mesh to the true extrema, and the spin–orbit shift"], "electron_barrier_eV": 4.28, "hole_barrier_eV": 1.02, "hse06_band_gap_eV": 5.3, "interface_energy_J_per_m2": 3.51, "interface_energy_with_no_reservoir_J_per_m2": 3.76, "values_are": "means over the cells", "cells_without_a_result": 0, "barrier_standard_error_eV": 0.14, "barrier_standard_error_is": "from the 0.14 eV by which such a contact's cells usually scatter", "chemical_potentials_against_the_elements_eV": {"C": 0.0, "Ba": -0.63, "Ge": -0.1}, "cells": [{"contact_face": "(001)", "contact_strains_percent": [5.6, -1.3], "area_angstrom2": 53.8, "formula": "C168Ba8Ge32", "electron_barrier_eV": 4.28, "hole_barrier_eV": 1.02, "interface_energy_J_per_m2": 3.51, "k_mesh": [6, 4, 1], "largest_force_eV_per_angstrom": 0.179, "relaxation_settled": true, "thickest_mixed_layer_angstrom": 0.0, "contact_atoms": 40, "contact_atoms_over_3.6_angstrom_from_the_semiconductors": 29, "structure_from_the_learned_potential": {"lattice_angstrom": [[5.035, 0.0, 0.0], [0.0, 10.682, 0.0], [0.648, -1.188, 37.457]], "species": ["Ge", "Ge", "Ba", "Ba", "Ba", "Ge", "Ge", "Ge", "C", "C", "C", "C", "C", "C", "C", "C", "C", "C", "C", "C", "C", "C", "C", "C", "C", "C", "C", "C", "C", "C", "C", "C", "C", "C", "C", "C", "C", "C", "C", "C", "C", "C", "C", "C", "C", "C", "C", "C", "C", "C", "C", "C", "C", "C", "C", "C", "C", "C", "C", "C", "C", "C", "C", "C", "C", "C", "C", "C", "C", "C", "C", "C", "C", "C", "C", "C", "C", "C", "C", "C", "C", "C", "C", "C", "C", "C", "C", "C", "C", "C", "C", "C", "C", "C", "C", "C", "C", "C", "C", "C", "C", "C", "C", "C", "C", "C", "C", "C", "C", "C", "C", "C", "C", "C", "C", "C", "C", "C", "C", "C", "C", "C", "C", "C", "C", "C", "C", "C", "C", "C", "C", "C", "C", "C", "C", "C", "C", "C", "C", "C", "C", "C", "C", "C", "C", "C", "C", "C", "C", "C", "C", "C", "C", "C", "C", "C", "C", "C", "C", "C", "C", "C", "C", "C", "C", "C", "C", "C", "C", "C", "C", "C", "C", "C", "C", "C", "Ge", "Ge", "Ge", "Ge", "Ge", "Ba", "Ba", "Ba", "Ge", "Ge", "Ge", "Ge", "Ge", "Ge", "Ge", "Ge", "Ge", "Ge", "Ge", "Ge", "Ba", "Ba", "Ge", "Ge", "Ge", "Ge", "Ge", "Ge", "Ge", "Ge", "Ge", "Ge"], "cartesian_positions_angstrom": [[3.306, 2.53, -13.862], [5.908, 7.828, -13.592], [5.734, 11.039, -12.708], [2.574, 3.785, -10.878], [3.371, 7.864, -10.978], [0.086, 5.575, -9.503], [1.166, 9.608, -9.513], [5.068, 1.976, -9.494], [2.463, 0.065, -8.256], [3.817, 0.826, -8.259], [2.518, 3.625, -8.232], [3.805, 4.421, -8.192], [1.229, 4.42, -8.187], [5.038, 7.126, -8.184], [1.274, 8.013, -8.184], [5.029, 3.511, -8.134], [0.033, 10.641, -8.133], [1.212, 0.928, -8.141], [2.534, 7.215, -8.116], [3.776, 7.927, -8.123], [2.522, 2.682, -6.982], [3.777, 8.926, -6.955], [2.508, 6.205, -6.963], [2.514, 9.809, -6.958], [3.772, 1.762, -6.953], [3.785, 5.351, -6.939], [1.249, 5.344, -6.922], [1.259, 1.802, -6.909], [0.005, 6.231, -6.897], [0.001, 9.775, -6.9], [1.26, 8.91, -6.899], [5.028, 2.652, -6.886], [2.517, -0.006, -5.673], [1.26, 4.446, -5.667], [3.768, 0.884, -5.676], [2.52, 7.117, -5.665], [2.522, 3.558, -5.677], [5.031, 7.127, -5.659], [3.774, 4.454, -5.669], [1.265, 0.893, -5.66], [-0.001, 0.001, -5.656], [3.768, 8.018, -5.669], [5.029, 3.558, -5.653], [1.264, 8.007, -5.661], [1.259, 5.34, -4.406], [3.775, 1.777, -4.412], [2.52, 6.227, -4.409], [2.514, 9.788, -4.405], [-0.0, 9.791, -4.405], [2.52, 2.671, -4.413], [3.772, 8.9, -4.406], [-0.003, 6.233, -4.404], [3.775, 5.339, -4.408], [1.261, 1.778, -4.404], [5.034, 2.671, -4.401], [1.259, 8.894, -4.404], [0.0, 7.121, -3.147], [3.777, 4.451, -3.147], [0.0, 0.0, -3.147], [3.777, 8.011, -3.147], [0.0, 3.561, -3.147], [3.777, 0.89, -3.147], [2.518, 7.121, -3.147], [1.259, 4.451, -3.147], [2.518, 0.0, -3.147], [1.259, 8.011, -3.147], [2.518, 3.561, -3.147], [1.259, 0.89, -3.147], [1.259, 8.902, -1.888], [0.0, 6.231, -1.888], [1.259, 1.78, -1.888], [0.0, 9.792, -1.888], [1.259, 5.341, -1.888], [0.0, 2.67, -1.888], [3.777, 8.902, -1.888], [2.518, 6.231, -1.888], [3.777, 1.78, -1.888], [2.518, 9.792, -1.888], [3.777, 5.341, -1.888], [2.518, 2.67, -1.888], [2.518, 0.0, -0.629], [1.259, 8.011, -0.629], [2.518, 3.561, -0.629], [1.259, 0.89, -0.629], [2.518, 7.121, -0.629], [1.259, 4.451, -0.629], [0.0, 0.0, -0.629], [3.777, 8.011, -0.629], [0.0, 3.561, -0.629], [3.777, 0.89, -0.629], [0.0, 7.121, -0.629], [3.777, 4.451, -0.629], [3.777, 1.78, 0.629], [2.518, 9.792, 0.629], [3.777, 5.341, 0.629], [2.518, 2.67, 0.629], [3.777, 8.902, 0.629], [2.518, 6.231, 0.629], [1.259, 1.78, 0.629], [0.0, 9.792, 0.629], [1.259, 5.341, 0.629], [0.0, 2.67, 0.629], [1.259, 8.902, 0.629], [0.0, 6.231, 0.629], [0.0, 3.561, 1.888], [3.777, 0.89, 1.888], [0.0, 7.121, 1.888], [3.777, 4.451, 1.888], [0.0, 0.0, 1.888], [3.777, 8.011, 1.888], [2.518, 3.561, 1.888], [1.259, 0.89, 1.888], [2.518, 7.121, 1.888], [1.259, 4.451, 1.888], [2.518, 0.0, 1.888], [1.259, 8.011, 1.888], [1.259, 5.341, 3.147], [0.0, 2.67, 3.147], [1.259, 8.902, 3.147], [0.0, 6.231, 3.147], [1.259, 1.78, 3.147], [0.0, 9.792, 3.147], [3.777, 5.341, 3.147], [2.518, 2.67, 3.147], [3.777, 8.902, 3.147], [2.518, 6.231, 3.147], [3.777, 1.78, 3.147], [2.518, 9.792, 3.147], [2.517, 7.124, 4.403], [0.004, 7.123, 4.406], [2.518, -0.001, 4.403], [3.776, 8.014, 4.401], [3.78, 0.894, 4.4], [2.524, 3.551, 4.408], [1.258, 8.011, 4.405], [5.038, -0.002, 4.404], [5.041, 3.556, 4.407], [1.266, 4.442, 4.414], [1.262, 0.892, 4.41], [3.781, 4.449, 4.405], [2.505, 9.795, 5.658], [-0.001, 9.794, 5.664], [3.774, 8.905, 5.652], [3.775, 1.775, 5.661], [0.015, 6.229, 5.659], [2.519, 6.231, 5.66], [3.789, 5.345, 5.658], [2.526, 2.669, 5.674], [0.005, 2.668, 5.669], [1.256, 8.904, 5.664], [1.26, 1.776, 5.676], [1.27, 5.335, 5.678], [3.758, 0.867, 6.892], [3.767, 7.999, 6.891], [0.007, 7.129, 6.915], [2.53, 7.127, 6.916], [5.011, -0.0, 6.93], [3.804, 4.463, 6.916], [2.49, -0.002, 6.925], [0.009, 3.574, 6.944], [2.55, 3.569, 6.951], [1.251, 8.025, 6.936], [1.245, 0.888, 6.969], [1.295, 4.439, 6.976], [3.708, 8.872, 8.11], [3.767, 1.728, 8.147], [0.062, 6.227, 8.154], [5.011, 2.616, 8.182], [2.596, 6.239, 8.168], [2.541, 2.613, 8.178], [3.837, 5.368, 8.175], [4.938, 9.76, 8.191], [2.498, 9.77, 8.182], [1.262, 1.858, 8.197], [1.324, 5.404, 8.208], [1.195, 8.955, 8.221], [3.721, 0.156, 9.515], [3.873, 3.888, 9.584], [3.118, 7.641, 9.733], [0.564, 7.51, 9.753], [1.339, 4.99, 10.26], [1.27, 1.925, 10.867], [1.647, 9.262, 12.514], [3.884, 4.787, 12.725], [1.451, 6.685, 14.194], [3.993, 1.339, 13.502], [1.468, 2.195, 14.369], [4.017, 7.646, 14.495], [1.44, 4.552, 15.366], [4.02, 10.107, 15.135], [1.49, 9.906, 16.0], [3.971, 4.531, 16.167], [1.473, 1.608, 16.876], [3.985, 6.963, 16.926], [1.471, 7.782, 17.406], [3.983, 2.431, 17.488], [1.474, 4.685, 18.84], [3.988, 10.03, 18.692], [1.469, 7.78, 20.001], [3.987, 2.44, 20.066], [1.466, 1.606, 20.57], [3.997, 6.934, 20.611], [1.451, 9.88, 21.33], [4.004, 4.547, 21.5], [1.506, 4.633, 22.46], [3.956, 9.987, 22.188], [1.455, 2.22, 23.039], [3.979, 7.585, 23.074]]}, "structure_relaxed_in_r2scan": {"lattice_angstrom": [[5.035, 0.0, 0.0], [0.0, 10.682, 0.0], [0.619, -1.09, 37.482]], "species": ["Ge", "Ge", "Ba", "Ba", "Ba", "Ge", "Ge", "Ge", "C", "C", "C", "C", "C", "C", "C", "C", "C", "C", "C", "C", "C", "C", "C", "C", "C", "C", "C", "C", "C", "C", "C", "C", "C", "C", "C", "C", "C", "C", "C", "C", "C", "C", "C", "C", "C", "C", "C", "C", "C", "C", "C", "C", "C", "C", "C", "C", "C", "C", "C", "C", "C", "C", "C", "C", "C", "C", "C", "C", "C", "C", "C", "C", "C", "C", "C", "C", "C", "C", "C", "C", "C", "C", "C", "C", "C", "C", "C", "C", "C", "C", "C", "C", "C", "C", "C", "C", "C", "C", "C", "C", "C", "C", "C", "C", "C", "C", "C", "C", "C", "C", "C", "C", "C", "C", "C", "C", "C", "C", "C", "C", "C", "C", "C", "C", "C", "C", "C", "C", "C", "C", "C", "C", "C", "C", "C", "C", "C", "C", "C", "C", "C", "C", "C", "C", "C", "C", "C", "C", "C", "C", "C", "C", "C", "C", "C", "C", "C", "C", "C", "C", "C", "C", "C", "C", "C", "C", "C", "C", "C", "C", "C", "C", "C", "C", "C", "C", "Ge", "Ge", "Ge", "Ge", "Ge", "Ba", "Ba", "Ba", "Ge", "Ge", "Ge", "Ge", "Ge", "Ge", "Ge", "Ge", "Ge", "Ge", "Ge", "Ge", "Ba", "Ba", "Ge", "Ge", "Ge", "Ge", "Ge", "Ge", "Ge", "Ge", "Ge", "Ge"], "cartesian_positions_angstrom": [[3.413, 2.444, -13.709], [6.082, 7.745, -13.438], [5.872, 11.048, -12.678], [2.531, 3.95, -10.94], [3.616, 7.998, -11.004], [0.055, 5.598, -9.502], [1.192, 9.58, -9.509], [5.059, 2.008, -9.537], [2.472, 0.072, -8.257], [3.822, 0.824, -8.258], [2.522, 3.669, -8.177], [3.82, 4.41, -8.178], [1.221, 4.409, -8.179], [5.04, 7.128, -8.145], [1.262, 8.02, -8.148], [5.034, 3.497, -8.114], [0.041, 10.653, -8.13], [1.218, 0.93, -8.136], [2.53, 7.224, -8.114], [3.764, 7.909, -8.083], [2.523, 2.665, -6.986], [3.772, 8.946, -6.963], [2.518, 6.185, -6.975], [2.508, 9.817, -6.957], [3.778, 1.756, -6.955], [3.79, 5.344, -6.928], [1.252, 5.337, -6.925], [1.256, 1.803, -6.911], [0.01, 6.224, -6.895], [0.004, 9.78, -6.907], [1.254, 8.911, -6.894], [5.03, 2.646, -6.886], [2.514, 0.002, -5.674], [1.261, 4.435, -5.672], [3.768, 0.881, -5.677], [2.517, 7.117, -5.674], [2.521, 3.555, -5.675], [5.033, 7.122, -5.654], [3.773, 4.44, -5.668], [1.262, 0.891, -5.662], [-0.004, 0.0, -5.656], [3.767, 8.004, -5.675], [5.028, 3.55, -5.649], [1.264, 8.007, -5.657], [1.259, 5.335, -4.411], [3.775, 1.777, -4.412], [2.518, 6.221, -4.41], [2.516, 9.79, -4.41], [-0.003, 9.79, -4.402], [2.518, 2.663, -4.41], [3.771, 8.902, -4.413], [-0.002, 6.228, -4.4], [3.775, 5.337, -4.41], [1.257, 1.777, -4.406], [5.033, 2.668, -4.396], [1.259, 8.899, -4.403], [0.0, 7.121, -3.147], [3.777, 4.451, -3.147], [0.0, 0.0, -3.147], [3.777, 8.011, -3.147], [0.0, 3.561, -3.147], [3.777, 0.89, -3.147], [2.518, 7.121, -3.147], [1.259, 4.451, -3.147], [2.518, 0.0, -3.147], [1.259, 8.011, -3.147], [2.518, 3.561, -3.147], [1.259, 0.89, -3.147], [1.259, 8.902, -1.888], [0.0, 6.231, -1.888], [1.259, 1.78, -1.888], [0.0, 9.792, -1.888], [1.259, 5.341, -1.888], [0.0, 2.67, -1.888], [3.777, 8.902, -1.888], [2.518, 6.231, -1.888], [3.777, 1.78, -1.888], [2.518, 9.792, -1.888], [3.777, 5.341, -1.888], [2.518, 2.67, -1.888], [2.518, 0.0, -0.629], [1.259, 8.011, -0.629], [2.518, 3.561, -0.629], [1.259, 0.89, -0.629], [2.518, 7.121, -0.629], [1.259, 4.451, -0.629], [0.0, 0.0, -0.629], [3.777, 8.011, -0.629], [0.0, 3.561, -0.629], [3.777, 0.89, -0.629], [0.0, 7.121, -0.629], [3.777, 4.451, -0.629], [3.777, 1.78, 0.629], [2.518, 9.792, 0.629], [3.777, 5.341, 0.629], [2.518, 2.67, 0.629], [3.777, 8.902, 0.629], [2.518, 6.231, 0.629], [1.259, 1.78, 0.629], [0.0, 9.792, 0.629], [1.259, 5.341, 0.629], [0.0, 2.67, 0.629], [1.259, 8.902, 0.629], [0.0, 6.231, 0.629], [0.0, 3.561, 1.888], [3.777, 0.89, 1.888], [0.0, 7.121, 1.888], [3.777, 4.451, 1.888], [0.0, 0.0, 1.888], [3.777, 8.011, 1.888], [2.518, 3.561, 1.888], [1.259, 0.89, 1.888], [2.518, 7.121, 1.888], [1.259, 4.451, 1.888], [2.518, 0.0, 1.888], [1.259, 8.011, 1.888], [1.259, 5.341, 3.147], [0.0, 2.67, 3.147], [1.259, 8.902, 3.147], [0.0, 6.231, 3.147], [1.259, 1.78, 3.147], [0.0, 9.792, 3.147], [3.777, 5.341, 3.147], [2.518, 2.67, 3.147], [3.777, 8.902, 3.147], [2.518, 6.231, 3.147], [3.777, 1.78, 3.147], [2.518, 9.792, 3.147], [2.518, 7.12, 4.403], [0.004, 7.12, 4.404], [2.517, -0.0, 4.406], [3.776, 8.01, 4.4], [3.777, 0.892, 4.399], [2.52, 3.561, 4.412], [1.259, 8.008, 4.405], [5.036, -0.0, 4.407], [5.04, 3.56, 4.41], [1.263, 4.448, 4.415], [1.26, 0.887, 4.413], [3.781, 4.451, 4.406], [2.505, 9.786, 5.66], [-0.003, 9.784, 5.664], [3.772, 8.898, 5.652], [3.776, 1.776, 5.654], [0.013, 6.232, 5.664], [2.519, 6.229, 5.662], [3.788, 5.348, 5.658], [2.522, 2.67, 5.677], [0.008, 2.671, 5.676], [1.256, 8.903, 5.664], [1.257, 1.785, 5.682], [1.269, 5.34, 5.678], [3.757, 0.858, 6.881], [3.765, 7.993, 6.894], [0.009, 7.134, 6.921], [2.526, 7.126, 6.914], [5.005, -0.017, 6.93], [3.805, 4.471, 6.916], [2.49, -0.01, 6.923], [0.006, 3.584, 6.942], [2.545, 3.588, 6.949], [1.25, 8.026, 6.946], [1.238, 0.86, 6.975], [1.287, 4.452, 6.977], [3.699, 8.86, 8.12], [3.764, 1.712, 8.112], [0.062, 6.241, 8.165], [4.995, 2.612, 8.155], [2.6, 6.238, 8.171], [2.541, 2.604, 8.143], [3.84, 5.369, 8.169], [4.927, 9.757, 8.196], [2.498, 9.775, 8.178], [1.251, 1.897, 8.132], [1.322, 5.412, 8.212], [1.188, 8.977, 8.222], [3.734, 0.193, 9.515], [3.857, 3.905, 9.577], [3.113, 7.6, 9.697], [0.542, 7.501, 9.839], [1.293, 4.977, 10.226], [1.247, 1.906, 10.898], [1.816, 9.282, 12.469], [3.931, 4.846, 12.785], [1.481, 6.731, 14.094], [4.043, 1.419, 13.612], [1.536, 2.216, 14.426], [4.096, 7.654, 14.593], [1.49, 4.608, 15.35], [4.094, 10.124, 15.148], [1.553, 9.962, 16.072], [4.03, 4.626, 16.266], [1.532, 1.664, 16.935], [4.04, 7.036, 17.045], [1.532, 7.848, 17.503], [4.047, 2.53, 17.568], [1.542, 4.794, 18.915], [4.045, 10.138, 18.742], [1.524, 7.866, 20.088], [4.057, 2.508, 20.146], [1.534, 1.682, 20.582], [4.066, 6.98, 20.659], [1.517, 9.976, 21.383], [4.079, 4.611, 21.573], [1.584, 4.714, 22.538], [4.021, 10.029, 22.3], [1.515, 2.277, 23.055], [4.043, 7.596, 23.123]]}}], "notes_on_the_results": {"notes": ["the search could add or remove atoms at the chemical potentials given, as if from a reservoir, and the interface energy includes what that gained; had the two crystals been their only source, with pure elements left over, the same cells would give 3.76 J/m², or less if those elements reacted in turn"]}, "run_times": ["structure search with the learned potential PET-MAD (208 atoms): 1,203 s on 16 vCPUs (AMD EPYC).", "r²SCAN relaxation in our DFT code (208 atoms): 550 s on 16 vCPUs (AMD EPYC).", "r²SCAN single point in our DFT code (208 atoms): 1,617 s on 16 vCPUs (Intel Xeon)."]}